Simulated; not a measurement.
{"formula": "RbAgRu2O8", "space_group": "C2/m", "property": "relaxed structure and formation energy", "method": {"name": "r²SCAN", "program": "dft", "known_error": "On oxides and halides in our tests, it missed measured formation enthalpies by 0.07 eV per atom and volumes by 1% on average. Its competing phases and elements may have used any of our builds. Put on one zero, their energies agreed within 0.13 meV per atom in nine of ten, but about one magnetic run in fifty ended in another state."}, "notes": ["The hull is built from a list of measured and predicted phases of these elements, in the same method. Most of those were relaxed by a learned potential and then loosely by DFT, which in a few left the potential's cell as it was.", "In our tests the cohesive energies of 22 transition metals missed by 0.4 eV per atom on average, and a compound carries its elements' errors in proportion.", "The states at the Fermi level are averaged over about 0.1 eV.", "A label such as O1 counts that element's sites, in the structure's order.", "The formation energy is relative to bcc Rb, fcc Ag, hcp Ru and O₂ molecules.", "Our list of phases has no other structure of this formula, so none was compared.", "Without a U, r²SCAN can turn an insulating oxide or halide with moments into a metal.", "The calculation leaves out spin–orbit coupling, which is strong on Ru, and can change or remove the moments, and with them the order and any gap.", "r²SCAN can give a metal moments that are too large, or that the real one lacks, and can choose the wrong order."], "caution": "Some of these results are doubtful; see the notes after them.", "structure": {"cell": {"a": 8.357, "b": 6.184, "c": 8.142, "beta": 100}, "sites": [["Rb", "2a", 0, 0, 0], ["Ag", "2c", 0, 0, 0.5], ["Ru", "4i", 0.4089, 0, 0.7162], ["O", "4i", 0.2649, 0, 0.5335], ["O", "4i", 0.3219, 0, 0.8934], ["O", "8j", 0.0208, 0.2644, 0.7111]], "relaxed_in": "r²SCAN", "before_relaxation": {"source": "a calculated one from the Alexandria database", "space_group": "C2/m", "cell": {"a": 8.902, "b": 6.253, "c": 8.355, "beta": 97.84}, "sites": [["Rb", "2a", 0, 0, 0], ["Ag", "2c", 0, 0, 0.5], ["Ru", "4i", 0.3919, 0, 0.7146], ["O", "4i", 0.2534, 0, 0.5419], ["O", "4i", 0.309, 0, 0.8933], ["O", "8j", 0.0006, 0.2652, 0.7064]]}}, "values": {"formation_energy_eV_per_atom": -0.924, "energy_above_hull_meV_per_atom": 25, "cohesive_energy_eV_per_atom": 4.17, "band_gap_eV": 0.0, "states_at_fermi_level_per_eV_per_atom": 0.3, "unenhanced_sommerfeld_coefficient_mJ_per_K2_per_mol_of_atoms": 0.7, "density_g_per_cm3": 4.2, "volume_Å3_per_atom": 17.26, "magnetic_order": "ferromagnetic", "kind_of_order_is_decided_in_this_method": false, "net_moment_μB_per_formula_unit": 2.0, "dimensions_of_bonding": 3, "is_polar": false, "nearest_neighbours_Å": {"Ru–O": 1.73, "Ag–O": 2.18, "Rb–O": 2.89}, "neighbours": {"Rb": "10 O (4 at 2.89, 2 at 2.97 and 4 at 3.48 Å)", "Ag": "6 O (2 at 2.18 and 4 at 2.36 Å) [AgO₆ octahedron]", "Ru": "4 O (1 at 1.73 and 3 at 1.74 Å) [RuO₄ tetrahedron, angles 106 to 114°]", "O1": "1 Ru at 1.74 Å and 1 Ag at 2.18 Å (Ru–O–Ag 130°)", "O2": "1 Ru at 1.73 Å and 3 Rb (1 at 2.97 and 2 at 3.48 Å)", "O3": "1 Ru at 1.74 Å, 1 Ag at 2.36 Å (Ru–O–Ag 129°) and 1 Rb at 2.89 Å"}, "shortest_distances_of_other_pairs_Å": {"Ag–Ru": 3.56, "Rb–Ru": 3.86}, "lowest_mixture_of_other_formulas": [{"formula": "RbRuO4", "space_group": "I4_1/a", "share_of_atoms": 0.5, "formation_energy_eV_per_atom": -1.221, "structure_is_by_analogy": true}, {"formula": "Ag2Ru2O7", "space_group": "Fd-3m", "share_of_atoms": 0.458, "formation_energy_eV_per_atom": -0.737, "structure_is_by_analogy": true}, {"formula": "O2", "space_group": "C2/m", "share_of_atoms": 0.042, "formation_energy_eV_per_atom": -0.028, "structure_is_from": "the Materials Project"}], "energy_above_that_mixture_meV_per_atom": 25}, "notes_on_the_results": {"notes": ["DFT reaches this structure both by itself and after a learned potential has taken the relaxation's first steps. No distortion of lower symmetry was looked for, except any that an order of spins or orbitals brings, so the crystal may be unstable against one.", "Through its 6 O, Ag shares corners with 6 Ru. Through its 4 O, Ru shares corners with 3 Ag. That count leaves out Rb.", "The magnetic order is undecided, since the lowest states are too close to rank with confidence."]}, "run_times": {"relaxation_and_ground_state": ["The learned potential PET-MAD, first guess at the structure, which DFT may not use (12 atoms): 14 s on 4 vCPUs (AMD EPYC).", "r²SCAN single point, 11 runs (12 atoms): from 8 s (100 k-points, light settings) to 17 s (96 k-points, spin-polarised, light settings) on 4 vCPUs (Intel Xeon), summing to 2.6 min.", "r²SCAN single point, 16 runs (spin-polarised): from 7 s (24 atoms, 50 k-points, light settings) to 39 s (24 atoms, 240 k-points) on 16 vCPUs, summing to 4.4 min.", "r²SCAN relaxation, 5 runs (spin-polarised): from 8 s (12 atoms, 96 k-points, 2 steps) to 61 s (24 atoms, 100 k-points, 8 steps) on 16 vCPUs, summing to 2.1 min.", "r²SCAN single point with band energies, 2 runs (12 atoms, 480 k-points, spin-polarised): 20 s (bands at 11 k-points) and 49 s (bands at 282 k-points) on 16 vCPUs (Intel Xeon).", "Together these used 2.2 vCPU-hours."]}}